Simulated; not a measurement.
{"formula": "MgZn3S4", "space_group": "Pm", "property": "phonon spectrum", "method": {"name": "harmonic phonons by finite displacements in r²SCAN", "program": "The DFT code for the forces and phonopy 4.13 for the dynamical matrices, with our own scripts for the force constants, their interpolation and the sums", "known_error": "In our tests of r²SCAN on insulators without moments, the highest optical frequency at Γ, without any longitudinal shift, was typically 1.3% from the measured one (91 crystals) and the entropy at 298 K 1.2% (62), with nine in ten within about 6 and 4%, but one soft polar mode was 30% too low. Those tests had phonopy's usual interpolation, and not this one, which hasn't been tested against measurement. It's least sure for the softest sound waves, which it can make too stiff or too soft, and so for the displacements, above all in layers, chains or molecules."}, "notes": ["The force constants are from frozen waves at 12 distinct wavevectors, on a superlattice that is at least 12 Å across.", "The LO–TO splitting is from Born charges and ε∞ found by perturbation theory with r²SCAN.", "The optical frequencies at Γ are without the shift of the longitudinal modes.", "The sums over the modes are given whether or not the crystal survives to each temperature, and leave out anharmonicity and thermal expansion.", "An instability between the calculated wavevectors could be missed, as could a weak one to a uniform strain.", "The Debye temperature is that of a Debye spectrum with the same mean frequency, and can lie far from the usual one, which rests on the sound waves.", "Wavevectors q are in the reciprocal axes of the conventional cell.", "The remaining notes are on the crystal's structure and ground state.", "The gap in r²SCAN is typically 20 to 30% too narrow, by our tests."], "values": {"has_imaginary_modes": false, "highest_frequency_cm-1": 406, "optical_frequencies_at_gamma_cm-1": [69, 75, 78, 100, 102, 126, 183, 212, 227, 262, 263, 274, 275, 287, 300, 304, 316, 329, 360, 363, 370], "highest_longitudinal_frequency_at_gamma_cm-1": 400, "frequencies_at_zone_boundary_cm-1": {"q = (0, 0, 1/2)": [52, 59, 62, 70, 87, 100, 114, 121, 122, 152, 204, 215, 269, 271, 274, 284, 293, 305, 312, 323, 326, 355, 369, 406], "q = (1/2, 0, 0)": [53, 54, 62, 63, 86, 88, 91, 99, 135, 163, 211, 233, 262, 262, 279, 281, 292, 307, 316, 324, 334, 361, 370, 393], "q = (0, 1/2, 1/2)": [72, 74, 95, 96, 101, 106, 118, 140, 182, 189, 214, 243, 277, 279, 293, 293, 299, 306, 313, 317, 323, 356, 374, 374], "q = (1/2, 0, 1/2)": [73, 76, 80, 84, 91, 99, 100, 104, 156, 159, 190, 209, 269, 273, 280, 285, 287, 305, 314, 322, 329, 369, 369, 399], "q = (1/2, 1/2, 0)": [82, 84, 85, 91, 108, 108, 116, 142, 185, 201, 207, 251, 280, 281, 292, 298, 303, 304, 316, 318, 320, 352, 372, 379], "q = (1/2, 1/2, 1/2)": [84, 85, 86, 87, 88, 96, 99, 105, 195, 213, 216, 255, 279, 280, 291, 294, 300, 311, 315, 318, 322, 358, 367, 374], "q = (0, 1/2, 0)": [93, 97, 100, 103, 112, 123, 132, 140, 169, 175, 206, 237, 280, 288, 292, 292, 297, 305, 313, 317, 325, 351, 373, 383]}, "dispersion_cm-1": {"(ζ, 0, 0)": {"ζ = 0": [0, 0, 0, 69, 75, 78, 100, 102, 126, 183, 213, 229, 262, 263, 274, 287, 291, 301, 314, 329, 336, 362, 370, 391], "ζ = 1/8*": [17, 17, 41, 70, 74, 79, 99, 100, 122, 185, 213, 228, 262, 263, 275, 286, 292, 301, 315, 328, 336, 362, 370, 391], "ζ = 1/4*": [33, 33, 69, 72, 78, 81, 93, 100, 113, 185, 210, 229, 262, 262, 276, 285, 292, 302, 315, 327, 335, 362, 370, 392], "ζ = 3/8*": [46, 47, 66, 68, 85, 87, 96, 100, 118, 175, 210, 232, 262, 262, 278, 283, 292, 306, 316, 325, 334, 361, 370, 392], "ζ = 1/2": [53, 54, 62, 63, 86, 88, 91, 99, 135, 163, 211, 233, 262, 262, 279, 281, 292, 307, 316, 324, 334, 361, 370, 393]}, "(0, ζ, 0)": {"ζ = 0": [0, 0, 0, 69, 75, 78, 100, 102, 126, 183, 212, 227, 262, 272, 275, 283, 300, 304, 316, 316, 329, 360, 363, 398], "ζ = 1/8*": [30, 30, 59, 80, 85, 94, 103, 118, 126, 180, 208, 224, 264, 277, 280, 287, 299, 302, 314, 321, 328, 358, 361, 398], "ζ = 1/4": [56, 60, 92, 104, 107, 109, 111, 126, 150, 176, 202, 221, 271, 281, 288, 294, 298, 304, 311, 324, 326, 356, 359, 397], "ζ = 3/8*": [79, 83, 103, 107, 111, 117, 130, 135, 162, 178, 204, 229, 279, 284, 289, 295, 298, 306, 310, 321, 326, 352, 365, 391], "ζ = 1/2": [93, 97, 100, 103, 112, 123, 132, 140, 169, 175, 206, 237, 280, 288, 292, 292, 297, 305, 313, 317, 325, 351, 373, 383]}, "(0, 0, ζ)": {"ζ = 0": [0, 0, 0, 69, 75, 78, 100, 102, 126, 183, 213, 228, 263, 274, 275, 287, 287, 303, 313, 316, 329, 362, 370, 399], "ζ = 1/8*": [17, 18, 35, 69, 79, 82, 98, 100, 127, 180, 211, 227, 263, 274, 275, 286, 288, 302, 313, 317, 329, 360, 370, 400], "ζ = 1/4*": [33, 34, 68, 68, 82, 89, 97, 101, 129, 171, 208, 224, 265, 273, 275, 286, 290, 303, 313, 319, 328, 358, 370, 403], "ζ = 3/8*": [45, 49, 65, 79, 85, 97, 101, 112, 128, 159, 205, 218, 267, 272, 274, 285, 292, 304, 312, 322, 327, 356, 370, 405], "ζ = 1/2": [52, 59, 62, 70, 87, 100, 114, 121, 122, 152, 204, 215, 269, 271, 274, 284, 293, 305, 312, 323, 326, 355, 369, 406]}}, "density_of_states": {"bin_width_cm-1": 25, "percent_of_modes": [0, 1, 5, 16, 11, 3, 3, 4, 6, 2, 3, 17, 15, 3, 8, 4, 0]}, "mean_frequency_cm-1": 222, "mean_frequency_by_element_cm-1": {"Mg": 272, "Zn": 147, "S": 265}, "debye_temperature_of_the_mean_frequency_K": 425, "widest_gap_cm-1": 9, "branch_groups": [{"branches": 12, "range_cm-1": [0, 255], "kinetic_energy_percent": {"Zn": 64, "S": 25, "Mg": 11}}, {"branches": 9, "range_cm-1": [262, 339], "kinetic_energy_percent": {"S": 84, "Zn": 15}}, {"branches": 3, "range_cm-1": [348, 406], "kinetic_energy_percent": {"Mg": 51, "S": 48}}], "zero_point_energy_meV_per_atom": 41.2, "vibrational_free_energy_meV_per_atom": {"50 K": 41, "100 K": 38, "200 K": 23, "298 K": -2, "600 K": -119, "1000 K": -333}, "vibrational_entropy_J_per_K_mol_atoms": {"50 K": 2.7, "100 K": 8.7, "200 K": 19.9, "298 K": 28.4, "600 K": 44.8, "1000 K": 57.3}, "isochoric_heat_capacity_J_per_K_mol_atoms": {"50 K": 5.5, "100 K": 12.3, "200 K": 19.8, "298 K": 22.3, "600 K": 24.2, "1000 K": 24.7}, "isochoric_specific_heat_at_298_K_J_per_g_K": 0.512, "mean_on_site_force_constant_N_per_m": {"Mg": 125, "Zn": 106, "S": 148}, "rms_displacement_along_one_axis_at_298_K_Å": {"Mg": 0.106, "Zn": 0.105, "S": 0.093}, "rms_displacement_along_one_axis_at_0_K_Å": {"Mg": 0.058, "Zn": 0.048, "S": 0.05}, "rms_displacement_by_axis_at_298_K_Å": {"Mg": {"a": 0.109, "b": 0.106, "c": 0.105}, "Zn": {"a": 0.104, "b": 0.105, "c": 0.105}, "S": {"a": 0.093, "b": 0.094, "c": 0.094}}}, "structure": {"cell": {"a": 6.308, "b": 3.856, "c": 6.694, "beta": 90.03}, "sites": [["Mg", "1a", 0, 0, 0], ["Zn", "1a", 0.4992, 0, 0.6632], ["Zn", "1b", 0.4993, 0.5, 0.17], ["Zn", "1b", 1, 0.5, 0.5004], ["S", "1a", 0.1276, 0, 0.6577], ["S", "1a", 0.6125, 0, 0.9988], ["S", "1b", 0.1301, 0.5, 0.1768], ["S", "1b", 0.6271, 0.5, 0.5006]], "relaxed_in": "r²SCAN", "starting_structure": "a calculated one from the Alexandria database"}, "ground_state": {"method": "r²SCAN", "program": "dft", "energy_above_hull_meV_per_atom": 19, "magnetic_order": "none"}, "notes_on_the_results": {"notes": ["For the interpolation, each force constant, apart from the dipoles' part, which is summed by Ewald's method, is shared among its pair's periodic images, with weights that fall as the seventh power of their distance, and the shares are then adjusted to meet Born and Huang's conditions of rotational invariance and zero stress. That leaves the modes at the superlattice's own wavevectors as they were calculated.", "The zone's boundary is listed only where a wave doubles the cell. The softest mode there has 68% of its kinetic energy on Zn and 30% on S, and moves the atoms mostly along b. Zn moves furthest.", "The dispersion's lines are in the reciprocal axes of the conventional cell, and run from Γ up to the wave that doubles the primitive cell. A point with * is interpolated, which is least sure for the lowest branches, and can make a real mode imaginary, or an imaginary one real. At ζ = 0 the longitudinal modes have their shift for that direction."]}, "run_times": {"this_property": ["r²SCAN single point, 33 runs (8 atoms, 128 k-points): 9 to 44 s each on 4 vCPUs, summing to 14 min.", "r²SCAN single point, 148 runs: from 5 s (16 atoms, 64 k-points) to 61 s (32 atoms, 32 k-points) on 16 vCPUs, summing to 44 min.", "r²SCAN DFPT permittivity and Born charges with their ground state (8 atoms, 90 k-points, further k-points of its own for the field's response): 40 s on 16 vCPUs (Intel Xeon).", "phonopy, phonon spectrum and thermal properties from given force constants (8 atoms): 2 s on 4 vCPUs (AMD EPYC).", "phonopy, phonon spectrum and thermal properties from given force constants (8 atoms): 9 s on 1 vCPU (Intel Xeon).", "phonopy, phonon density of states from given force constants (8 atoms): 3 s on 1 vCPU (Intel Xeon).", "phonopy, phonon dispersion from given force constants (8 atoms): 1 s on 1 vCPU (Intel Xeon).", "Together these used 13 vCPU-hours."]}}